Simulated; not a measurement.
{"layers_of": "NH3", "formula": "H3N", "series": "Only the coverage changes.", "face": "RuAl(110)", "about": "Part of a network of reactions for the thermal atomic layer deposition of RuAl on itself. The slab was cut from the crystal at rev-vdW-DF2's lattice (a = 2.993 Å), and is 6.3 Å thick, with its lowest 50% of atoms held and Al and Ru outermost. In rev-vdW-DF2 its surface energy is 42% above that of the lowest face that was tried, (100), at chemical potentials midway between those of the film's equilibria with its two neighbouring solids. In rev-vdW-DF2's tests of this slab with Cl, CO and an adatom, a finer k-mesh than the energies' moved an energy of adsorption by up to 0.007 eV (0.4%), a wider cell (where the site was the same) by 0.01 eV (0.6%), and more held layers by 0.05 eV (2.7%), where the percentages are of those energies' mean size. The clean slab has no moment in rev-vdW-DF2, but r²SCAN+rVV10 has a magnetic state that is 1 meV an atom lower, which isn't used.", "method": "Plane-wave PAW DFT in our DFT code. rev-vdW-DF2 made the structures and vibrations, from starts that learned potentials proposed, and r²SCAN+rVV10, optB88-vdW and RPBE are single points on those structures. optB88-vdW is close kin to rev-vdW-DF2, so their agreement shows little. RPBE has no dispersion, so it binds large fragments too weakly, to the slab and to each other. A star marks what is adsorbed. Energies are electronic, with no zero-point energy unless they say so. PET-MAD ran with D3 dispersion. The slab is Al32Ru32, with its lowest 32 atoms held, in a cell of 1.01 nm² by 22.5 Å, with a dipole correction. Its k-mesh is 2×2 shifted for structures and 3×3 for energies, which are extrapolated from a Gaussian smearing of 0.2 eV. Each energy had a search for lower electronic states. rev-vdW-DF2's also tested for a magnet, and the other methods have spin only where it found one. Each layer is the lowest that was found with every copy whole and touching the slab, and with no atom of the slab over about 1.8 Å from its site. It has to repeat with the cell, so an order that doesn't fit is missed. Copies may not come within bonding distance, of about 1.25 single bonds, except by metal, Si or B atoms, or as bare P. Nothing here tests a layer against breaking up, or against a compound of the film.", "known_errors": ["Against 9 binding energies of H, O and small molecules on Ru, Rh and Ir, derived from measurements, the mean absolute error was 0.33 eV (29% of the mean size) in rev-vdW-DF2, 0.49 (43%) in r²SCAN+rVV10, 0.33 (29%) in optB88-vdW and 0.29 (25%) in RPBE. In rev-vdW-DF2, all of them were too strong. RPBE's error is mostly that of NH₃ and two alkanes, which it binds too weakly or not at all. In rev-vdW-DF2, 7 differences between them of over 0.2 eV (0.61 on average) were 25% off, and 100% had the right sign. So rev-vdW-DF2 missed our pass mark (0.2 eV and 25%, with differences under 50% off and 85% right in sign). Trends between faces are barely tested. No measured case had a halogen, a precursor or a large ligand, or was on Mo or a compound.", "Against the 7 densest layers seen in vacuum on Ru and Rh, the mean absolute error was 0.10 of a layer (17% of the mean size) in rev-vdW-DF2, 0.14 (23%) in r²SCAN+rVV10, 0.10 (17%) in optB88-vdW and 0.08 (14%) in RPBE. Ours end where one more molecule binds by under 30 kT, partly at assumed temperatures, and Cl's and Br's were 56% and 31% too dense in rev-vdW-DF2, though slow sticking may limit the measured ones. Against 2 measured falls of binding with coverage on Ru, the mean absolute error was 0.18 eV (41% of the mean size) in rev-vdW-DF2, 0.15 (34%) in r²SCAN+rVV10, 0.18 (40%) in optB88-vdW and 0.07 (16%) in RPBE. So rev-vdW-DF2 met our pass mark (20% in the layers, and 0.2 eV and 50% in the falls). No measured case was of a large ligand, or on Mo or a compound.", "For 42 random fragments and faces, a search twice as long from another seed differed by 0.010 eV a copy on average over 216 counts (4% of their mean change with coverage), and 0.24 at worst, where no atom of the slab had moved by over 0.8 Å. Where one had, it was 0.037 eV a copy on average over 69 counts (11% of their mean change with coverage), and 0.23 at worst.", "In 54 random cases with no spin in the narrower cells, VASP's r²SCAN+rVV10 gave the changes in a copy's mean energy with coverage within 0.011 eV of this program's on average (2.4% of their mean size), and 0.05 eV at worst."], "search": "At each count the learned potential PET-MAD began 64 to 96 relaxations, of ordered and random arrangements and of changes to the lowest. Another learned potential also ranked the lowest, with short anneals. DFT relaxed up to 4 of each count, and a lower one may exist.", "reaction": "NH3(g) → NH3*", "how_to_read": "A further copy's energy is the mean for those added since the row before. Structures have z from the clean slab's highest atom, and leave out H. Distances between copies leave out H. Only the last listed copy vibrates, with everything else still, and it needn't be a typical one.", "clean_face_in_rev-vdW-DF2": {"sides_Å": [[10.37, 0.0], [-3.46, 9.77]], "repeats_of_its_smallest_cell": 8, "work_function_eV": 4.91, "highest_atoms_Å": "Al 6.91 6.11 -2.12; Al 1.73 6.11 -2.12; Al 5.18 3.67 -2.12; Al 8.64 1.22 -2.12; Al 0.00 3.67 -2.12; Al 3.46 1.22 -2.12; Al 3.46 8.55 -2.12; Al -1.73 8.55 -2.12; Ru 4.32 6.11 -2.13; Ru -0.86 6.11 -2.13; Ru 2.59 3.67 -2.13; Ru 6.05 1.22 -2.13; Ru 7.78 3.67 -2.13; Ru 0.86 1.22 -2.13; Ru 0.86 8.55 -2.13; Ru 6.05 8.55 -2.13; Al 5.18 7.33 0.00; Al 0.00 7.33 0.00; Al 3.46 4.89 0.00; Al 6.91 2.44 0.00; Al -1.72 4.88 0.00; Al 1.73 2.44 0.00; Al 5.18 0.00 0.00; Al 0.00 0.00 0.00; Ru 6.05 4.89 -0.03; Ru 0.87 4.89 -0.03; Ru 4.32 2.44 -0.03; Ru 7.78 0.00 -0.03; Ru -0.86 2.44 -0.03; Ru 2.59 0.00 -0.03; Ru 2.59 7.33 -0.03; Ru -2.59 7.33 -0.03"}, "layers": [{"copies": 1, "per_nm²": 1.0, "each_further_copy_eV": {"rev-vdW-DF2": -1.07, "r²SCAN+rVV10": -1.17, "optB88-vdW": -1.05, "RPBE": -0.62, "range": "0.55 eV, 56% of their mean size (0.12 eV without RPBE)", "signs": "agree"}, "in_rev-vdW-DF2": {"copies_by_their_bonds": {"N to 1 Ru": 1}, "bonds_to_the_slab_Å": {"N–Ru": "2.24"}, "mean_bader_charge_e": 0.12, "work_function_eV": 4.06, "largest_move_of_a_slab_atom_Å": 0.14, "the_last_copy's_wavenumbers_cm-1": "34 97 114 319 563 568 1143 1592 1598 3347 3461 3461", "structure_Å": "N 2.61 7.31 2.35"}}, {"copies": 2, "per_nm²": 2.0, "each_further_copy_eV": {"rev-vdW-DF2": -0.94, "r²SCAN+rVV10": -1.04, "optB88-vdW": -0.93, "RPBE": -0.5, "range": "0.54 eV, 63% of their mean size (0.11 eV without RPBE)", "signs": "agree"}, "mean_of_all_copies_eV": {"rev-vdW-DF2": -1.0, "r²SCAN+rVV10": -1.11, "optB88-vdW": -0.99, "RPBE": -0.56}, "in_rev-vdW-DF2": {"copies_by_their_bonds": {"N to 1 Ru": 2}, "bonds_to_the_slab_Å": {"N–Ru": "2.24"}, "to_the_nearest_other_copy_Å": "5.98", "mean_bader_charge_e": 0.1, "work_function_eV": 3.36, "largest_move_of_a_slab_atom_Å": 0.15, "the_last_copy's_wavenumbers_cm-1": "34 95 103 316 553 559 1115 1588 1591 3344 3456 3462", "structure_Å": "N 2.60 7.37 2.36; N -0.84 2.48 2.36"}}, {"copies": 3, "per_nm²": 3.0, "each_further_copy_eV": {"rev-vdW-DF2": -0.76, "r²SCAN+rVV10": -0.87, "optB88-vdW": -0.75, "RPBE": -0.29, "range": "0.58 eV, 87% of their mean size (0.12 eV without RPBE)", "signs": "agree"}, "mean_of_all_copies_eV": {"rev-vdW-DF2": -0.92, "r²SCAN+rVV10": -1.03, "optB88-vdW": -0.91, "RPBE": -0.47}, "in_rev-vdW-DF2": {"copies_by_their_bonds": {"N to 1 Ru": 3}, "bonds_to_the_slab_Å": {"N–Ru": "2.24 to 2.25"}, "to_the_nearest_other_copy_Å": "4.37 to 4.38", "mean_bader_charge_e": 0.07, "work_function_eV": 2.87, "largest_move_of_a_slab_atom_Å": 0.13, "the_last_copy's_wavenumbers_cm-1": "62 102 111 310 518 551 1080 1577 1584 3327 3444 3452", "structure_Å": "N 0.97 4.81 2.34; N 7.65 0.08 2.34; N -2.58 7.35 2.30"}}, {"copies": 4, "per_nm²": 3.9, "each_further_copy_eV": {"rev-vdW-DF2": -0.69, "r²SCAN+rVV10": -0.69, "optB88-vdW": -0.67, "RPBE": -0.25, "range": "0.44 eV, 77% of their mean size (0.02 eV without RPBE)", "signs": "agree"}, "mean_of_all_copies_eV": {"rev-vdW-DF2": -0.87, "r²SCAN+rVV10": -0.94, "optB88-vdW": -0.85, "RPBE": -0.42}, "in_rev-vdW-DF2": {"copies_by_their_bonds": {"N to 1 Ru": 4}, "bonds_to_the_slab_Å": {"N–Ru": "2.25"}, "to_the_nearest_other_copy_Å": "5.11", "mean_bader_charge_e": 0.03, "work_function_eV": 2.64, "largest_move_of_a_slab_atom_Å": 0.14, "the_last_copy's_wavenumbers_cm-1": "61 91 109 302 525 529 1063 1573 1582 3318 3441 3449", "structure_Å": "N -2.53 7.34 2.36; N 2.58 7.39 2.36; N -0.88 2.50 2.36; N 4.38 2.45 2.36"}}, {"copies": 5, "per_nm²": 4.9, "each_further_copy_eV": {"rev-vdW-DF2": -0.42, "r²SCAN+rVV10": -0.5, "optB88-vdW": -0.42, "RPBE": 0.15, "range": "0.65 eV, 174% of their mean size (0.08 eV without RPBE)", "signs": "differ, but only by RPBE's"}, "mean_of_all_copies_eV": {"rev-vdW-DF2": -0.78, "r²SCAN+rVV10": -0.85, "optB88-vdW": -0.76, "RPBE": -0.3}, "in_rev-vdW-DF2": {"copies_by_their_bonds": {"N to 1 Ru": 5}, "bonds_to_the_slab_Å": {"N–Ru": "2.24 to 2.31"}, "to_the_nearest_other_copy_Å": "3.34 to 4.41", "mean_bader_charge_e": 0.0, "work_function_eV": 2.52, "largest_move_of_a_slab_atom_Å": 0.15, "the_last_copy's_wavenumbers_cm-1": "80 127 168 272 488 508 1057 1560 1587 3265 3380 3420", "structure_Å": "N -0.96 2.52 2.34; N -2.81 6.96 2.38; N 2.72 7.24 2.34; N -0.90 9.76 2.26; N 4.52 2.68 2.37"}}, {"copies": 6, "per_nm²": 5.9, "each_further_copy_eV": {"rev-vdW-DF2": -0.36, "r²SCAN+rVV10": -0.41, "optB88-vdW": -0.36, "RPBE": 0.22, "range": "0.63 eV, 187% of their mean size (0.05 eV without RPBE)", "signs": "differ, but only by RPBE's"}, "mean_of_all_copies_eV": {"rev-vdW-DF2": -0.71, "r²SCAN+rVV10": -0.78, "optB88-vdW": -0.7, "RPBE": -0.22}, "in_rev-vdW-DF2": {"copies_by_their_bonds": {"N to 1 Ru": 6}, "bonds_to_the_slab_Å": {"N–Ru": "2.24 to 2.31"}, "to_the_nearest_other_copy_Å": "3.35 to 3.38", "mean_bader_charge_e": -0.02, "work_function_eV": 2.5, "largest_move_of_a_slab_atom_Å": 0.15, "the_last_copy's_wavenumbers_cm-1": "93 107 157 298 474 492 1029 1566 1575 3295 3414 3435", "structure_Å": "N 2.57 0.06 2.27; N 7.53 7.11 2.35; N 4.73 2.66 2.37; N 9.26 2.23 2.35; N 3.00 7.55 2.37; N 0.84 4.95 2.27"}}, {"copies": 7, "per_nm²": 6.9, "each_further_copy_eV": {"rev-vdW-DF2": -0.08, "r²SCAN+rVV10": -0.19, "optB88-vdW": -0.1, "RPBE": 0.56, "range": "0.75 eV, 323% of their mean size (0.11 eV without RPBE)", "signs": "differ, but only by RPBE's"}, "mean_of_all_copies_eV": {"rev-vdW-DF2": -0.62, "r²SCAN+rVV10": -0.7, "optB88-vdW": -0.61, "RPBE": -0.11}, "in_rev-vdW-DF2": {"copies_by_their_bonds": {"N to 1 Ru": 7}, "bonds_to_the_slab_Å": {"N–Ru": "2.25 to 2.32"}, "to_the_nearest_other_copy_Å": "3.12 to 3.37", "mean_bader_charge_e": -0.04, "work_function_eV": 2.53, "largest_move_of_a_slab_atom_Å": 0.13, "the_last_copy's_wavenumbers_cm-1": "135 180 231 236 447 485 1081 1564 1583 3230 3357 3364", "structure_Å": "N 0.66 4.58 2.35; N 8.00 0.30 2.35; N -0.58 9.58 2.31; N 7.37 7.57 2.31; N 3.96 2.74 2.31; N 2.55 7.36 2.29; N 6.49 4.57 2.34"}}, {"copies": 8, "per_nm²": 7.9, "each_further_copy_eV": {"rev-vdW-DF2": -0.05, "r²SCAN+rVV10": -0.1, "optB88-vdW": -0.07, "RPBE": 0.62, "range": "0.72 eV, 343% of their mean size (0.05 eV without RPBE)", "signs": "differ, but only by RPBE's"}, "mean_of_all_copies_eV": {"rev-vdW-DF2": -0.55, "r²SCAN+rVV10": -0.62, "optB88-vdW": -0.54, "RPBE": -0.01}, "in_rev-vdW-DF2": {"copies_by_their_bonds": {"N to 1 Ru": 8}, "bonds_to_the_slab_Å": {"N–Ru": "2.29 to 2.30"}, "to_the_nearest_other_copy_Å": "3.11", "mean_bader_charge_e": -0.06, "work_function_eV": 2.62, "largest_move_of_a_slab_atom_Å": 0.1, "the_last_copy's_wavenumbers_cm-1": "136 187 243 268 434 467 1057 1563 1582 3220 3345 3364", "structure_Å": "N 2.25 0.24 2.32; N 5.71 5.13 2.32; N 4.66 9.53 2.32; N 1.21 4.65 2.32; N 2.25 7.57 2.32; N 9.16 2.69 2.32; N 4.66 2.20 2.32; N -2.25 7.09 2.32"}}], "denser_layers": "With 9 copies PET-MAD's relaxations left no such layer: a copy rose out of contact with the slab (32 starts). DFT didn't try that count. So the last row is where the search ended, and a real layer may saturate before or after it.", "lower_structures": ["In rev-vdW-DF2, with 7 in the cell, a start in which a copy rose out of contact with the slab ended 0.27 eV a cell lower, so that layer is at best metastable."], "whether_the_methods_agree_on_further_copies": {"margin_eV": 0.05, "on_each_member's_sign": {"agree": 4, "disagree": 4}, "on_each_pair's_order": {"agree": 26, "disagree": 0, "too_close_to_tell": 2}}, "at_equilibrium": {"about": "Which of these counts, or none, has the lowest free energy under 10 Pa of NH3 as an ideal gas. Every copy is given the last one's harmonic vibrations, or the nearest row's where that copy isn't bound as most are, with modes under 50 cm⁻¹ raised to that. The entropy of their arrangement is left out, so it's rough, and it says nothing of how fast the layer forms, or of whether it reacts instead.", "°C": [200, 300, 400], "copies": {"rev-vdW-DF2": [0, 0, 0], "r²SCAN+rVV10": [1, 0, 0], "optB88-vdW": [0, 0, 0], "RPBE": [0, 0, 0]}, "the_next_lowest_in_rev-vdW-DF2": ["1, at +0.05 eV a cell", "1, at +0.26 eV a cell", "1, at +0.47 eV a cell"]}, "run_times": ["a search for a fragment's layers with the learned potential PET-MAD (100 atoms): 1,771 s on 16 vCPUs (AMD EPYC).", "anneals by molecular dynamics, and relaxations with a learned potential, and not DFT, 8 runs (68 to 96 atoms): 79 to 128 s each on one shared H100.", "relaxations with a learned potential, and not DFT, 8 runs (68 to 96 atoms): 1 to 4 s each on one shared H100.", "rev-vdW-DF2 relaxation of a slab in our DFT code, 30 runs (64 to 96 atoms): 22 to 413 s each on 16 vCPUs (AMD EPYC, Intel Xeon).", "rev-vdW-DF2 single point on a slab in our DFT code, with a search for lower electronic states, 10 runs (64 to 96 atoms): 40 to 649 s each on 16 vCPUs (AMD EPYC, Intel Xeon).", "r²SCAN+rVV10 single point on a slab in our DFT code, with a search for lower electronic states, 9 runs (64 to 96 atoms): 60 to 221 s each on 16 vCPUs (AMD EPYC, Intel Xeon).", "optB88-vdW single point on a slab in our DFT code, with a search for lower electronic states, 9 runs (64 to 96 atoms): 24 to 100 s each on 16 vCPUs (AMD EPYC, Intel Xeon).", "RPBE single point on a slab in our DFT code, with a search for lower electronic states, 9 runs (64 to 96 atoms): 22 to 82 s each on 16 vCPUs (AMD EPYC, Intel Xeon).", "rev-vdW-DF2 force constants of an adsorbate by finite differences in our DFT code, 8 runs (68 to 96 atoms): 189 to 1,150 s each on 16 vCPUs (AMD EPYC, Intel Xeon)."]}